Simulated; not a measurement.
{"formula": "Tl2FeP2O6", "space_group": "C2/m", "property": "band gap", "method": {"name": "HSE06, without phonons or spin–orbit coupling, but for the values that name the coupling", "program": "dft", "known_error": "In our tests on 44 magnetic insulators of 3d metals, HSE06 missed the measured gap, mostly an edge of absorption, by 0.7 eV on average, and was usually too wide."}, "notes": ["Whether the gap is direct is judged in the zone of the magnetic cell, which is twice as large as the crystal's primitive cell and folds its bands.", "Excitations within a partly filled d shell can absorb light far below this gap.", "That is with the moments along c, and is only an estimate, since a magnet's band edges may be other states in the two methods.", "The remaining notes are on the crystal's structure and ground state.", "r²SCAN+U can choose the wrong magnetic order, or give one to a crystal that really has none."], "structure": {"cell": {"a": 9.759, "b": 5.788, "c": 6.461, "beta": 122.18}, "sites": [["Tl", "4i", 0.2243, 0, 0.6721], ["Fe", "2a", 0, 0, 0], ["P", "4i", 0.4292, 0, 0.2975], ["O", "4i", 0.2507, 0, 0.2235], ["O", "8j", 0.0246, 0.2791, 0.7819]], "relaxed_in": "r²SCAN+U (U = 2.5 eV on Fe)", "starting_structure": "a calculated one from the Alexandria database"}, "values": {"band_gap_eV": 3.86, "gap_type": "direct", "least_direct_gap_eV": 3.86, "band_gap_with_spin_orbit_eV": 3.69, "sizes_of_the_largest_moments_within_atomic_spheres_μB": {"Fe": 3.5}}, "ground_state": {"method": "r²SCAN+U", "program": "dft", "energy_above_hull_meV_per_atom": 50, "band_gap_eV": 3.32, "band_gap_with_spin_orbit_eV": 3.15, "magnetic_order": "antiferromagnetic"}, "notes_on_the_results": {"notes": ["The gap with spin–orbit coupling is HSE06's, less the 0.17 eV that the coupling takes from the gap in r²SCAN+U on this structure."]}, "run_times": {"this_property": ["HSE06 single point with band energies (22 atoms, 24 k-points, bands at 2 k-points, spin-polarised): 58 s on 16 vCPUs (AMD EPYC)."]}}